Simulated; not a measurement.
{"formula": "Zr2NiCu", "space_group": "Pm", "property": "plasma frequency and Fermi velocity", "method": {"name": "r²SCAN", "program": "The DFT code and BoltzTraP2 26.3.1", "known_error": "In our tests on 28 metals, its plasma frequencies missed the measured ones by 13% in the median and were mostly too high, most of all in the magnets Fe and FeSn, at 1.7 and 2.6 times the measured."}, "notes": ["BoltzTraP2 interpolated the bands from 2249 irreducible k-points. The sums over the Fermi surface are at 300 K, without spin–orbit coupling. The plasma frequency is Drude's, unscreened. All electrons are taken to have one mean free path λ, which isn't calculated. Correlations that make electrons heavier are left out.", "These are the figures of the magnetic order that is given, and can change much with that order."], "caution": "The crystal's structure or ground state is in some doubt; see the notes after the results.", "structure": {"cell": {"a": 3.311, "b": 4.113, "c": 5.135, "beta": 103.19}, "sites": [["Zr", "1a", 0, 0, 0], ["Zr", "1b", 0.2449, 0.5, 0.5651], ["Ni", "1a", 0.6903, 0, 0.4372], ["Cu", "1b", 0.5606, 0.5, 0.1271]], "relaxed_in": "r²SCAN", "starting_structure": "a calculated one from the Alexandria database"}, "values": {"plasma_frequency_eV": 2.83, "rms_fermi_velocity_1e5_m_per_s": 2.56, "resistivity_times_mean_free_path_1e-16_ohm_m2": 17.3, "lowest_plasma_frequency_eV": 2.57, "highest_plasma_frequency_eV": 3.27, "resistivity_times_mean_free_path_along_best_axis_1e-16_ohm_m2": 13.6, "resistivity_times_mean_free_path_along_worst_axis_1e-16_ohm_m2": 20.8, "spin_polarisation_of_current_percent": -9}, "ground_state": {"method": "r²SCAN", "program": "dft", "energy_above_hull_meV_per_atom": 32, "magnetic_order": "ferromagnetic", "kind_of_order_is_decided_in_this_method": false}, "notes_on_the_results": {"notes": ["The plasma frequency is 3.27 eV at 15° from a, 2.59 along b and 2.57 at 15° from the normal to the ab plane, with a root mean square of 2.83.", "The resistivity times λ is 13.6 × 10⁻¹⁶ Ω m² at 12° from a, 19.5 along b and 20.8 at 12° from the normal to the ab plane, with a harmonic mean of 17.3.", "The mean plasma frequency is 1.91 eV for the majority spin and 2.09 eV for the minority spin, which add in squares. In these sums the two spins have 0.45 and 0.34 states per eV and atom, with root-mean-square velocities of 2.29 and 2.88 × 10⁵ m/s. With one relaxation time, the current's spin polarisation is 9%, in favour of the minority spin.", "The remaining notes are on the crystal's structure and ground state.", "Another structure of this formula, one from Alexandria in space group P2_1/m, lies 16 meV per atom below the crystal.", "The magnetic order is undecided, since the lowest states are too close to rank with confidence. DFT often gives a metal weak moments that the real one lacks, so this one's may not be real."]}, "run_times": {"this_property": ["r²SCAN single point with band energies, 7 runs (4 atoms, 2,992 k-points, spin-polarised): from 24 s (bands at 301 k-points) to 76 s (bands at 836 k-points) on 16 vCPUs, summing to 5.0 min.", "BoltzTraP2, band interpolation and Boltzmann transport, 3 runs (4 atoms, 12 bands): from 5 s (301 irreducible k-points) to 29 s (2,249 irreducible k-points) on 4 vCPUs (AMD EPYC), summing to 42 s.", "Together these used 83 vCPU-minutes."]}}